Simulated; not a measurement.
{"formula": "V4Cr3Ga", "space_group": "P4/mmm", "property": "magnetic moments under pressure", "method": {"name": "r²SCAN, from cells of slightly less and more volume with the shape and atoms relaxed, at 0 K", "program": "dft", "known_error": "In our tests of r²SCAN on three strongly magnetic metals, the net moment's fall with pressure was within 12% of the measured one in two of them, but three times too small in YFe₂, and in 29 crystals whose d ln m/d ln V was 1 or more, another meta-GGA found no magnetic order in half, and typically differed by a factor of two in the rest."}, "notes": ["r²SCAN can give V, Cr or Mn moments that are too large, or that the real metal lacks, and may then make it far too soft. In one test, on ten metals in which a third or more of the atoms were of those elements and had at least 1 μB, three bulk moduli were 24 to 43% below the measured ones, and the rest within 18%.", "The remaining notes are on the crystal's structure and ground state.", "r²SCAN puts the magnetic metals Cr, Fe and Co too low in energy beside many of their compounds, so one that has been made can seem unstable, most of all where that element is among its competing phases.", "r²SCAN can give a metal moments that are too large, or that the real one lacks, and can choose the wrong order."], "structure": {"cell": {"a": 4.191, "c": 5.903}, "sites": [["V", "4i", 0, 0.5, 0.2385], ["Cr", "1a", 0, 0, 0], ["Cr", "1b", 0, 0, 0.5], ["Cr", "1c", 0.5, 0.5, 0], ["Ga", "1d", 0.5, 0.5, 0.5]], "relaxed_in": "r²SCAN", "starting_structure": "a calculated one from the Alexandria database"}, "values": {"log_moment_slope_with_log_volume": 8.71, "hydrostatic_bulk_modulus_GPa": 99.4}, "ground_state": {"method": "r²SCAN", "program": "dft", "energy_above_hull_meV_per_atom": 93, "magnetic_order": "ferrimagnetic"}, "notes_on_the_results": {"notes": ["With 2% less and more volume (steps of 0.02 in ln V), and the shape and atoms relaxed, in the same magnetic order, the pressure changes by +2.45 and −1.53 GPa, which is a bulk modulus of 99.4 GPa. Each 1% of volume changes a by 0.33% and c by 0.35%.", "The integral of the spin density's size, which is 1.09 μB per atom, changes by −15.82% when squeezed and by +19.03% when stretched, so d ln m/d ln V is 8.71. The net moment changes by +0.172 and −0.467 μB per formula unit."]}, "run_times": {"this_property": ["r²SCAN relaxation in a fixed cell, 7 runs (8 atoms, 864 k-points, spin-polarised): from 12 s to 27 s (both of those: 3 steps) on 16 vCPUs, summing to 2.4 min."]}}